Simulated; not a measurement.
{"formula": "La6AuZn2", "space_group": "Fmmm", "property": "plasma frequency and Fermi velocity", "method": {"name": "r²SCAN", "program": "The DFT code and BoltzTraP2 26.3.1", "known_error": "In our tests on 28 metals, its plasma frequencies missed the measured ones by 13% in the median and were mostly too high, most of all in the magnets Fe and FeSn, at 1.7 and 2.6 times the measured."}, "notes": ["BoltzTraP2 interpolated the bands from 2494 irreducible k-points. The sums over the Fermi surface are at 300 K, without spin–orbit coupling. The plasma frequency is Drude's, unscreened. All electrons are taken to have one mean free path λ, which isn't calculated. Correlations that make electrons heavier are left out.", "These are the figures of the magnetic order that is given, and can change much with that order.", "The remaining notes are on the crystal's structure and ground state.", "r²SCAN can give a metal moments that are too large, or that the real one lacks, and can choose the wrong order."], "caution": "The crystal's structure or ground state is in some doubt; see the notes after the results.", "values": {"plasma_frequency_eV": 3.07, "rms_fermi_velocity_1e5_m_per_s": 3.57, "resistivity_times_mean_free_path_1e-16_ohm_m2": 20.8, "lowest_plasma_frequency_eV": 2.56, "highest_plasma_frequency_eV": 3.34, "resistivity_times_mean_free_path_along_best_axis_1e-16_ohm_m2": 16.7, "resistivity_times_mean_free_path_along_worst_axis_1e-16_ohm_m2": 30.0, "spin_polarisation_of_current_percent": 9}, "structure": {"cell": {"a": 5.408, "b": 12.645, "c": 16.215}, "sites": [["La", "8h", 0, 0.3609, 0], ["La", "16m", 0, 0.1422, 0.1653], ["Au", "4a", 0, 0, 0], ["Zn", "8i", 0, 0, 0.328]], "relaxed_in": "r²SCAN", "starting_structure": "a calculated one from the Alexandria database"}, "ground_state": {"method": "r²SCAN", "program": "dft", "energy_above_hull_meV_per_atom": 28, "magnetic_order": "ferromagnetic", "kind_of_order_is_decided_in_this_method": false}, "notes_on_the_results": {"notes": ["The plasma frequency is 3.34 eV along a, 3.24 along c and 2.56 along b, with a root mean square of 3.07.", "The resistivity times λ is 16.7 × 10⁻¹⁶ Ω m² along a, 19.4 along c and 30.0 along b, with a harmonic mean of 20.8.", "The mean plasma frequency is 2.27 eV for the majority spin and 2.07 eV for the minority spin, which add in squares. In these sums the two spins have 0.42 and 0.45 states per eV and atom, with root-mean-square velocities of 3.80 and 3.34 × 10⁵ m/s. With one relaxation time, the current's spin polarisation is 9%, in favour of the majority spin.", "The remaining notes are on the crystal's structure and ground state.", "The magnetic order is undecided, since the lowest states are too close to rank with confidence."]}, "run_times": {"this_property": ["r²SCAN single point with band energies, 12 runs (9 atoms, 324 k-points, spin-polarised): from 33 s (bands at 70 k-points) to 1.7 min (bands at 831 k-points) on 16 vCPUs (AMD EPYC), summing to 13 min.", "BoltzTraP2, band interpolation and Boltzmann transport, 5 runs (9 atoms, 15 bands): from 4 s (70 irreducible k-points) to 45 s (2,494 irreducible k-points) on 4 vCPUs (AMD EPYC), summing to 67 s.", "Together these used 3.5 vCPU-hours."]}}